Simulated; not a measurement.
{"material": "amorphous SiO₂/largely crystalline HfO₂ with an oxide layer of 75% La and 25% Mg", "family": "dipole layers between amorphous silica and largely crystalline hafnia", "design": {"dopant": "La", "codopant": "Mg", "share": 25}, "added_cations_1e14_per_cm2": {"La": 5.44, "Mg": 1.81}, "method": "Learned potentials made this structure. NEP89 quenched the two films, and PET-MAD relaxed them, and then, with every mass set to 25 u, melted the middle of the stack at 5000 K, held it at 3200 K for 4.5 ps, cooled it to 1400 K in 9 ps and then to 100 K, and relaxed it. r²SCAN at 500 eV (PAW, Γ point, dipole correction) then relaxed it for up to 12 steps, towards 0.12 eV/Å. Atoms tagged 0 stayed where the potentials put them, and those tagged 2 moved as one body. The undoped stacks' and crystalline oxides' values were calculated beforehand in the DFT code, with the same PAW files. A threshold shift is the vacuum step of a blank, which is the same stack with a layer of HfO₂, less this stack's.", "check_against_measurements": "This method missed its check: for six elements, differences between mean shifts were 0.32 V off, where 0.25 was allowed and predicting no change gives 0.44. That supports a large change's direction, and not its size. The other quantities are unchecked.", "limits": "There is no silicon channel, gate metal or fixed charge, and the layer was put at the interface by hand. The potentials have no explicit long-range electrostatics. PET-MAD's energies favour large dipoles more than r²SCAN's do, so it probably exaggerates differences between layers. The slab's free faces can set its gap. The melt's height is fixed by an assumed volume for each oxide, which the added thickness mostly repeats.", "note": "This is one small glass. Its step scatters from glass to glass by 0.6 to 1.2 V, depending on the layer, so only the mean of many is a prediction. A state's shares are as the DFT code divides it among the atoms, and another division would give other shares.", "zero_of_the_shifts": "The blank only adds HfO₂ to HfO₂, which should shift nothing, yet its vacuum step lies 0.26 ± 0.05 V from that of the stack with no layer, for an unknown cause. So the zero of these shifts is unsure by about that much, and those from the blank were mostly more negative than the measured ones.", "threshold_shift_of_all_cells_V": {"mean": -0.544, "standard_error": 0.069, "cells": 126, "mean_from_the_stack_with_no_layer": -0.279}, "r2SCAN": {"vacuum_step_hafnia_less_silica_eV": -0.735, "slab_gap_eV": 4.27, "highest_filled_state_shares": {"O": 0.95, "Si": 0.0, "Hf": 0.03, "Mg": 0.0, "La": 0.01}, "lowest_empty_state_shares": {"O": 0.4, "Si": 0.0, "Hf": 0.53, "Mg": 0.0, "La": 0.07}, "threshold_shift_V": 0.001, "largest_force_left_eV_per_angstrom": 0.154, "dopants": {"La": {"effective_coordination_number": 5.68, "oxygen_bond_angstrom": 2.444, "share_of_its_oxygens_on_Si": 0.5, "share_of_its_oxygens_on_Hf": 0.6}, "Mg": {"effective_coordination_number": 3.63, "oxygen_bond_angstrom": 1.94, "share_of_its_oxygens_on_Si": 0.86, "share_of_its_oxygens_on_Hf": 0.14}}, "Si_O_Si_bridges": 40, "oxygens_on_one_Si": 16, "O_O_bonds": 0}, "structure_from_the_learned_potentials": {"cell_angstrom": [10.5, 10.5, 29.0], "elements": "O O Si O O O O O O O Si O O O Si Si O O Si Si O O Si Si O O Si O Si Si O Si Si Si Si Si O Si Si O Si O Si O O O O O Si O O O O O O Si O O O O O O O Si O O Si O O O O O O Hf Hf Hf O O O Hf O O O O O Hf O O O Hf Hf Hf O O O Hf O O O O O Hf O O O O O O O Hf O O O O Hf O Hf O O Hf Hf O O O Hf O O O O O Hf O Hf Hf Hf Hf O Hf O O O Hf O Hf O Mg O La O La O Mg O O O La La O La O O O La", "tags": "1010001011010010111101101000001110001111111110101111000010000010000101112211222121112211111212222121121221212212111112122111222222211112111222211111111111111111111", "positions_angstrom": [[4.424, 7.321, 12.649], [10.096, 2.97, 5.997], [1.763, 9.354, 13.266], [10.276, 7.886, 8.12], [8.275, 9.634, 7.477], [0.673, 5.413, 7.239], [8.331, 5.024, 10.261], [6.567, 9.819, 5.332], [7.28, 10.492, 19.906], [1.806, 8.015, 14.176], [7.968, 6.648, 6.346], [2.101, 5.319, 11.991], [10.433, 0.871, 7.541], [6.603, 4.826, 8.338], [5.647, 6.433, 12.06], [10.237, 1.318, 5.987], [3.61, 2.47, 10.988], [7.988, 9.724, 12.481], [8.215, 8.332, 11.689], [1.558, 5.07, 10.522], [8.426, 7.992, 5.49], [2.592, 4.315, 9.524], [4.105, 4.935, 15.94], [3.906, 7.888, 7.896], [2.14, 8.743, 11.743], [9.047, 0.356, 5.362], [1.273, 0.52, 8.372], [5.052, 3.951, 6.516], [8.095, 9.594, 5.864], [8.754, 8.41, 8.429], [6.352, 3.487, 10.676], [2.818, 9.382, 10.414], [3.069, 2.778, 9.504], [2.573, 0.771, 5.832], [4.541, 2.48, 6.967], [5.128, 10.182, 5.997], [0.394, 10.148, 13.383], [7.278, 2.291, 11.308], [9.336, 6.587, 14.025], [0.153, 5.664, 14.095], [6.719, 4.87, 9.939], [9.221, 7.332, 12.532], [4.622, 1.337, 11.519], [1.068, 6.362, 9.702], [4.247, 3.427, 15.301], [2.347, 10.496, 7.268], [8.677, 2.363, 10.438], [4.578, 6.407, 7.747], [9.351, 3.773, 9.986], [0.227, 4.084, 10.85], [5.698, 5.992, 10.482], [7.68, 2.406, 12.846], [7.896, 7.128, 7.915], [5.435, 1.147, 6.679], [3.135, 2.264, 6.171], [9.962, 4.317, 6.959], [6.745, 7.67, 11.995], [4.354, 2.448, 8.574], [2.32, 7.533, 7.657], [6.473, 6.124, 5.989], [8.878, 5.3, 6.236], [1.109, 0.936, 5.152], [3.787, 8.487, 9.433], [0.96, 6.769, 8.132], [9.624, 3.639, 8.406], [4.681, 8.892, 6.882], [5.628, 5.337, 7.139], [1.777, 1.93, 9.026], [3.78, 10.468, 5.073], [8.539, 8.541, 10.068], [3.916, 10.43, 11.053], [1.509, 9.969, 9.592], [5.788, 5.662, 21.916], [7.043, 2.16, 23.498], [3.163, 1.735, 14.576], [5.173, 2.256, 19.702], [8.511, 5.664, 22.103], [5.789, 2.16, 21.916], [5.751, 0.411, 23.873], [1.201, 8.668, 19.431], [5.749, 7.416, 23.872], [2.079, 10.48, 19.581], [1.722, 2.674, 13.792], [4.479, 0.487, 15.955], [0.496, 3.912, 23.864], [9.627, 7.412, 22.391], [2.205, 8.932, 17.516], [1.722, 4.015, 19.575], [9.622, 3.909, 20.306], [3.168, 0.18, 17.591], [6.336, 0.084, 16.725], [7.045, 9.158, 23.498], [9.914, 0.411, 20.242], [3.263, 2.163, 22.112], [5.792, 9.157, 21.914], [9.626, 3.912, 22.39], [0.497, 0.411, 23.865], [7.185, 7.73, 20.023], [8.513, 9.161, 22.104], [4.302, 4.011, 20.325], [9.968, 7.468, 20.273], [4.375, 7.415, 22.402], [10.228, 8.872, 18.19], [8.193, 7.41, 23.921], [2.938, 3.912, 23.924], [6.87, 3.56, 19.873], [5.75, 3.914, 23.873], [0.535, 4.986, 17.448], [8.19, 3.912, 23.916], [1.788, 9.161, 23.498], [7.646, 1.218, 15.747], [0.496, 7.412, 23.865], [2.99, 5.809, 15.163], [3.43, 4.798, 17.487], [3.688, 5.701, 19.432], [5.582, 5.892, 18.723], [1.31, 1.766, 20.004], [0.539, 5.656, 21.908], [7.589, 9.153, 17.699], [1.789, 5.66, 23.496], [7.045, 5.662, 23.497], [4.293, 7.521, 20.28], [4.646, 0.413, 20.36], [4.873, 9.611, 18.052], [9.626, 0.413, 22.392], [3.261, 9.164, 22.112], [2.937, 0.413, 23.927], [3.262, 5.664, 22.11], [0.536, 2.16, 21.91], [8.192, 0.411, 23.919], [4.377, 0.413, 22.403], [9.452, 7.782, 15.195], [7.087, 5.58, 19.905], [8.646, 9.067, 19.474], [5.65, 9.147, 19.831], [4.378, 3.914, 22.401], [4.774, 1.515, 13.124], [1.805, 3.397, 17.593], [5.609, 5.511, 15.956], [0.538, 9.157, 21.91], [8.509, 2.161, 22.104], [1.79, 2.162, 23.496], [2.935, 7.412, 23.925], [0.054, 5.463, 19.434], [1.831, 6.727, 19.216], [2.776, 6.553, 13.323], [5.896, 5.145, 12.95], [8.463, 2.086, 19.13], [6.602, 9.077, 15.209], [7.321, 7.018, 16.521], [8.582, 5.765, 18.593], [0.88, 4.183, 13.083], [0.337, 2.155, 18.365], [3.201, 2.06, 18.76], [2.175, 1.659, 16.415], [6.641, 3.687, 14.444], [8.971, 10.24, 14.47], [6.176, 1.084, 11.034], [5.378, 9.439, 13.344], [3.002, 10.274, 13.783], [8.07, 5.73, 14.603], [6.164, 1.699, 18.086], [1.157, 7.118, 16.197]]}, "structure_after_r2SCAN": {"cell_angstrom": [10.5, 10.5, 29.0], "elements": "O O Si O O O O O O O Si O O O Si Si O O Si Si O O Si Si O O Si O Si Si O Si Si Si Si Si O Si Si O Si O Si O O O O O Si O O O O O O Si O O O O O O O Si O O Si O O O O O O Hf Hf Hf O O O Hf O O O O O Hf O O O Hf Hf Hf O O O Hf O O O O O Hf O O O O O O O Hf O O O O Hf O Hf O O Hf Hf O O O Hf O O O O O Hf O Hf Hf Hf Hf O Hf O O O Hf O Hf O Mg O La O La O Mg O O O La La O La O O O La", "tags": "1010001011010010111101101000001110001111111110101111000010000010000101112211222121112211111212222121121221212212111112122111222222211112111222211111111111111111111", "positions_angstrom": [[4.388, 7.533, 12.44], [10.096, 2.97, 5.997], [1.773, 9.323, 13.164], [10.276, 7.886, 8.12], [8.275, 9.634, 7.477], [0.673, 5.413, 7.239], [8.361, 5.043, 10.253], [6.567, 9.819, 5.332], [7.384, 10.334, 19.581], [1.832, 7.998, 14.086], [7.968, 6.648, 6.346], [2.183, 5.292, 11.904], [10.433, 0.871, 7.541], [6.603, 4.826, 8.338], [5.586, 6.585, 11.921], [10.237, 1.318, 5.987], [3.62, 2.5, 10.961], [7.988, 9.766, 12.481], [8.231, 8.399, 11.666], [1.578, 5.064, 10.463], [8.426, 7.992, 5.49], [2.585, 4.321, 9.434], [4.11, 4.874, 15.729], [3.906, 7.888, 7.896], [2.103, 8.699, 11.651], [9.047, 0.356, 5.362], [1.273, 0.52, 8.372], [5.052, 3.951, 6.516], [8.095, 9.594, 5.864], [8.754, 8.41, 8.429], [6.394, 3.551, 10.751], [2.807, 9.372, 10.367], [3.061, 2.787, 9.482], [2.573, 0.771, 5.832], [4.541, 2.48, 6.967], [5.128, 10.182, 5.997], [0.415, 10.123, 13.298], [7.289, 2.247, 11.241], [9.362, 6.524, 13.851], [0.18, 5.612, 13.929], [6.747, 4.903, 9.934], [9.281, 7.391, 12.439], [4.639, 1.327, 11.391], [1.057, 6.369, 9.698], [4.283, 3.365, 15.117], [2.347, 10.496, 7.268], [8.689, 2.368, 10.402], [4.578, 6.407, 7.747], [9.366, 3.781, 9.98], [0.257, 4.073, 10.816], [5.752, 6.087, 10.375], [7.66, 2.285, 12.792], [7.896, 7.128, 7.915], [5.435, 1.147, 6.679], [3.135, 2.264, 6.171], [9.962, 4.317, 6.959], [6.793, 7.684, 11.988], [4.354, 2.448, 8.574], [2.32, 7.533, 7.657], [6.473, 6.124, 5.989], [8.878, 5.3, 6.236], [1.109, 0.936, 5.152], [3.8, 8.482, 9.416], [0.96, 6.769, 8.132], [9.624, 3.639, 8.406], [4.681, 8.892, 6.882], [5.628, 5.337, 7.139], [1.778, 1.924, 9.024], [3.78, 10.468, 5.073], [8.525, 8.594, 10.045], [3.882, 10.458, 10.95], [1.487, 9.946, 9.559], [5.888, 5.455, 21.659], [7.142, 1.953, 23.24], [3.226, 1.665, 14.41], [5.232, 2.055, 19.483], [8.611, 5.457, 21.846], [5.888, 1.954, 21.658], [5.85, 0.204, 23.615], [1.196, 8.516, 19.152], [5.849, 7.21, 23.615], [2.156, 10.274, 19.333], [1.789, 2.634, 13.684], [4.636, 0.275, 15.673], [0.596, 3.706, 23.607], [9.727, 7.205, 22.133], [2.131, 8.838, 17.242], [1.799, 3.888, 19.322], [9.707, 3.716, 20.043], [3.193, 0.019, 17.39], [6.36, -0.205, 16.708], [7.145, 8.952, 23.24], [10.045, 0.201, 19.983], [3.363, 1.956, 21.854], [5.891, 8.95, 21.657], [9.725, 3.705, 22.132], [0.596, 0.205, 23.608], [7.29, 7.447, 20.038], [8.612, 8.954, 21.846], [4.386, 3.834, 20.068], [10.074, 7.264, 20.042], [4.475, 7.208, 22.145], [10.128, 8.641, 17.95], [8.292, 7.203, 23.663], [3.037, 3.705, 23.667], [6.953, 3.314, 19.567], [5.849, 3.708, 23.615], [0.565, 4.786, 17.203], [8.29, 3.705, 23.659], [1.888, 8.954, 23.24], [8.157, 0.7, 16.407], [0.595, 7.205, 23.608], [3.007, 5.737, 14.938], [3.458, 4.709, 17.258], [3.749, 5.522, 19.198], [5.68, 5.721, 18.512], [1.349, 1.556, 19.749], [0.639, 5.449, 21.651], [7.211, 8.629, 17.814], [1.889, 5.453, 23.239], [7.144, 5.455, 23.24], [4.357, 7.329, 20.03], [4.757, 0.175, 20.102], [4.804, 9.396, 17.838], [9.726, 0.206, 22.134], [3.36, 8.958, 21.854], [3.036, 0.206, 23.67], [3.361, 5.457, 21.853], [0.635, 1.953, 21.652], [8.292, 0.204, 23.662], [4.477, 0.206, 22.146], [9.479, 7.616, 15.106], [7.158, 5.336, 19.721], [8.659, 8.791, 19.346], [5.721, 8.867, 19.556], [4.477, 3.708, 22.143], [4.856, 1.498, 12.99], [1.868, 3.24, 17.373], [5.592, 5.488, 15.742], [0.638, 8.95, 21.652], [8.609, 1.954, 21.846], [1.89, 1.955, 23.239], [3.035, 7.205, 23.668], [0.123, 5.272, 19.2], [1.892, 6.596, 18.91], [2.824, 6.6, 13.155], [5.586, 5.278, 12.818], [8.518, 1.802, 18.656], [6.796, 9.016, 15.129], [7.397, 6.753, 16.432], [8.623, 5.609, 18.365], [0.976, 4.149, 12.99], [0.423, 1.978, 18.09], [3.206, 1.879, 18.566], [2.289, 1.503, 16.211], [6.532, 3.79, 14.082], [9.091, 10.064, 14.542], [6.172, 1.103, 10.838], [5.434, 9.511, 13.37], [3.026, 10.257, 13.599], [8.057, 5.653, 14.272], [6.025, 1.543, 17.791], [1.185, 6.939, 16.046]]}, "run_times": ["melt and quench of 2 cells with the learned potential PET-MAD, 64 runs (163 atoms): 2,056 to 5,463 s each on 4 vCPUs (AMD EPYC, Intel Xeon).", "r²SCAN relaxation, 126 runs (163 atoms): 130 to 1,142 s each on 16 vCPUs (AMD EPYC, Intel Xeon).", "HSE06 single point, 4 runs (163 atoms): 418 to 1,018 s each on 16 vCPUs (AMD EPYC, Intel Xeon)."]}